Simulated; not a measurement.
{"title": "First ligand exchange, on β-Si₃N₄(0001) with 6.0 NH₂ and 6.0 NH per nm²: SnI₄ binds at N–H and loses I as HI", "sort": "first ligand exchange", "process": "Steps of this sort occur in a precursor's half-cycle of atomic layer deposition. These molecules and this surface are one of many combinations that were calculated for comparison, and need not be a working process.", "equation": "N–H* + SnI₄ → N–SnI₃* + HI", "notation": "A star marks what is bound to the surface.", "surface": "β-Si₃N₄(0001) with 6.0 NH₂ and 6.0 NH per nm²", "molecules": ["SnI₄, tin tetraiodide", "HI, hydrogen iodide"], "series": [{"series": "on several surfaces: SnI₄ binds at X–H and loses I as HI", "what_changes": "the surface", "here": "β-Si₃N₄(0001) with 6.0 NH₂ and 6.0 NH per nm²"}, {"series": "on β-Si₃N₄(0001) with 6.0 NH₂ and 6.0 NH per nm²: MI₄ binds at N–H and loses I as HI", "what_changes": "the central atom M", "here": "Sn"}, {"series": "on β-Si₃N₄(0001) with 6.0 NH₂ and 6.0 NH per nm²: SnL₄ binds at N–H and loses L as HL", "what_changes": "the ligand L", "here": "I"}], "method": {"slab": "The slab was cut from the bulk crystal, with five atomic planes. Its lowest layers are held at the bulk's places, and their cut bonds are capped with H. Its top was annealed with the learned potential PET-MAD-S 1.6, and r²SCAN+rVV10 then chose among several forms. The cell has r²SCAN+rVV10's own lattice constants. The crystal's own narrow channels run straight through the slab, to its held back. For this record DFT relaxed all but the 60 held atoms of the slab's 159 (Si₄₅N₆₉H₄₅), in a periodic cell of 13.16 by 13.16 Å at 120° (1.50 nm²) that is 27.5 Å high. Any DFT that went into making the slab beforehand, as for its lattice constants, was done in our DFT code, another plane-wave PAW code.", "dft": "Plane-wave PAW DFT in VASP 6.6.1, with a cutoff of 500 eV, the Γ point alone, Gaussian smearing of 0.01 eV and a dipole correction. Each gas is one molecule in a box, at the same cutoff. The PAW datasets are VASP's H_GW, I, N_GW_new, Si and Sn_d, whose projectors are applied in real space on slabs. Structures were converged on r²SCAN+rVV10's own forces, to 0.03 eV/Å unless a doubt says otherwise, by our optimiser, in which a learned potential only chooses the next point. Each energy is then a single point from a fresh start, with its total moment held at a whole number. Where a closed shell on a slab had orbitals that polarise easily, or a narrow gap, a start with opposed moments was tried too, and a triplet if that won, if the gap was narrow or, in r²SCAN+rVV10, if one atom had filled and empty levels close together. A molecule with a small gap was tried at other total moments. Other methods began from r²SCAN+rVV10's moments, and on a slab kept an open shell's total. The lowest state is given, and that search can miss a lower one. The values in HSE06-D3(BJ), rev-vdW-DF2 and RPBE are such single points on r²SCAN+rVV10's structures, and not those methods' own minima or saddles. RPBE has no dispersion term, so can put a state that dispersion binds, as it does a large adsorbed molecule, far too high. Short launches in RPBE start each run, seed its spins, and print the charges of r²SCAN+rVV10's orbitals, which they then hold still. Their energies and forces, of which VASP can warn, aren't used.", "search": "Paths were searched with the potential PET-MAD (PET-MAD-S 1.6, learned from r²SCAN without spin), with D3(BJ) added. From 26 choices of reacting atoms it relaxed 194 poses with the bonds half made, tried to climb from 32 of them to saddles, and drove the bonds from 20 other starts, and found 35 paths, repeats included. The choices were of these sorts: at an NH₂ bonded to one Si, with that group's own hydrogen; at an NH₂ bonded to one Si, with the proton brought to an NH bonded to two Si; at an NH₂ bonded to one Si, with the proton brought to an NH₂ bonded to one Si; at an NH bonded to two Si, with that group's own hydrogen; at an NH bonded to two Si, with the proton brought to an NH₂ bonded to one Si; at an NH bonded to two Si, with the proton brought to an NH bonded to two Si; at an NH bonded to two Si, with that group's own hydrogen, from a start that also touches an NH₂ bonded to one Si; at an NH₂ bonded to one Si, with that group's own hydrogen, from a start that also touches an NH bonded to two Si; and 1 more. A second learned potential made 153 further searches for saddles and relaxed 200 poses of the adsorbed gas. The path that is given began as the second potential's proposal. 8 of the lowest paths were then tried in DFT. The record gives one that runs downhill from the gas if there is one, and otherwise the lowest, preferring those without side reactions. Each saddle has a negative curvature in DFT, and was followed down on both sides. A lower path, or another reaction altogether, may exist. Any barrier between the gas and the path's start wasn't searched for in DFT.", "clusters": "A value “on a cluster” is the slab's in HSE06-D3(BJ), plus the named method's less HSE06-D3(BJ)'s on H18I4N6Si5Sn, which is cut from each structure around the reacting atoms, with H on its 12 cut bonds. A gas is its own cluster. Those runs are PySCF's, all-electron and scalar-relativistic (X2C), with density fitting and no counterpoise correction. The functionals are in x2c-TZVPPall with added diffuse functions, and the VV10 and rVV10 terms are evaluated on densities that were converged without them. Whatever the cluster leaves out, such as most of a molecule's binding by dispersion, stays the hybrid's. As a test of the cut, the change from r²SCAN+rVV10 to HSE06-D3(BJ) in the barrier differs by 0.07 eV between cluster and slab, or 11% of that value. In six other cases, ωB97M-V's values on a cluster lay a mean 0.07 eV (6%) from its values on the whole slab in our DFT code, mostly binding more, and 0.19 eV (25%) for one adsorption.", "zero_point_terms": "They are harmonic, from the vibrations of 15 atoms at and around the reacting bonds, with all the others held. Each is for r²SCAN+rVV10's own states, and needn't suit a method whose value is between others. DFT's are from central differences of 0.03 Å, which soften the turning of an X–H, so that a free H₂'s or HF's reads up to about 200i cm⁻¹. "}, "known_errors": ["This sort of step missed our check against measurements. Against 4 measured apparent activation energies, of silanes with silica's OH and of water with Al–CH₃, with zero-point terms added, r²SCAN+rVV10 was off by 0.27 eV on average (31% of their mean size), and too low in 2. On the same structures the error was 0.26 eV (30%) in HSE06-D3(BJ), 0.28 eV (33%) in rev-vdW-DF2, 0.48 eV (56%) in RPBE. Of 5 differences over 0.3 eV between those cases, r²SCAN+rVV10 had the right sign in 3, and was off by 0.45 eV (55%) on average. One reference was measured in supercritical CO₂, and one is our slope through two measured rates. No barrier of a metal precursor, or on a nitride, was checked. As a rough test of energies, one molecule's ligand exchanges in r²SCAN+rVV10 released this share of a whole cycle's measured heat, which includes the film's condensation: 72% for Al₂O₃. These checks, and any counts of repeated searches, are from calculations in our DFT code, another code. On our DFT code's structures for 81 cases, VASP's barriers and energies differed from that code's by a mean 0.016 eV in r²SCAN+rVV10 (1.4% of their mean size), by 0.009 eV or less in HSE06-D3(BJ) and RPBE (under 1%), and by 0.031 eV in rev-vdW-DF2 (3%). In the 38 quickest of 64 cases that were repeated whole, r²SCAN+rVV10's values differed by a median 0.013 eV (1%). But three of those searches ended with another path or site, and had values up to fourfold, or 1.5 eV, apart.", "In 97 random steps of this kind, searched with one potential, a second search with twice the tries found a path more than 0.1 eV lower, or one with no barrier, in 16, where barriers averaged 0.9 eV. Three slower ones hadn't ended, and neither search can find a mechanism that wasn't among its routes.", "In our DFT code, a finer k-mesh moved barriers and reaction energies by under 0.01 eV on average (under 1%), and by 0.17 eV at most.", "Energies are electronic ones, extrapolated to no smearing, with no zero-point, thermal or entropy terms and no spin–orbit coupling. They hold for this slab and coverage, and the slab's size wasn't varied for this case."], "doubts": ["Some of these results are doubtful; see the notes after them."], "reacting_bonds": {"site_and_mechanism": "at an NH₂ bonded to one Si, with the proton brought to an NH bonded to two Si (as the search began, since a pair that it drew together doesn't meet on the path)", "bonds_to_form": ["Sn160–N134"], "bonds_to_break": ["N134–H137", "Sn160–I161"], "pairs_that_the_search_drew_together": ["H137–I161", "H137–N97"]}, "outcome": "Two saddles were found on the path. The path's largest rise is from the path's start to the products apart.", "values": [{"quantity": "barrier", "definition": "The energy of saddle 2 less that of the path's start. It's the path's largest rise from a minimum to a later saddle.", "eV": {"r²SCAN+rVV10": 0.64, "HSE06-D3(BJ)": 0.63, "rev-vdW-DF2": 0.67, "RPBE": 1.12, "ωB97M-V on a cluster": 0.77}, "agreement": "The slab's 3 methods with dispersion span 0.04 eV, or 6% of r²SCAN+rVV10's value.", "zero_point_term_to_add_eV": {"r²SCAN+rVV10": -0.11}}, {"quantity": "saddle's energy from the gas", "definition": "The energy of saddle 2 less that of the reactants apart. It's negative where the saddle lies below the gas's level.", "eV": {"r²SCAN+rVV10": 0.05, "HSE06-D3(BJ)": -0.33, "rev-vdW-DF2": 0.14, "RPBE": 1.98, "ωB97M-V on a cluster": 0.0}, "agreement": "The slab's 3 methods with dispersion disagree on the sign, and span 0.47 eV. RPBE, without dispersion, has the same sign as r²SCAN+rVV10.", "zero_point_term_to_add_eV": {"r²SCAN+rVV10": -0.07}}, {"quantity": "reverse barrier, out of an earlier well", "definition": "The energy of saddle 1 less that of intermediate 1. It's the largest such rise on the way back from the path's end. Intermediate 1 comes before the step's own change is complete, and from the path's end back to it the largest rise is only 0.07 eV in r²SCAN+rVV10.", "eV": {"r²SCAN+rVV10": 0.21, "HSE06-D3(BJ)": 0.23, "rev-vdW-DF2": 0.2, "RPBE": 0.01, "ωB97M-V on a cluster": 0.14}, "agreement": "The slab's 3 methods with dispersion span 0.03 eV, or 14% of r²SCAN+rVV10's value.", "zero_point_term_to_add_eV": {"r²SCAN+rVV10": -0.03}}, {"quantity": "largest rise", "definition": "Each method's own largest rise from one state to a later one, between the reactants and the products, among the states that it calculated. In r²SCAN+rVV10 it's from the path's start to the products apart.", "eV": {"r²SCAN+rVV10": 1.78, "HSE06-D3(BJ)": 1.95, "rev-vdW-DF2": 1.75, "RPBE": 2.19, "ωB97M-V on a cluster": 1.8}, "agreement": "The slab's 3 methods with dispersion span 0.20 eV, or 11% of r²SCAN+rVV10's value.", "zero_point_term_to_add_eV": {"r²SCAN+rVV10": -0.17}}, {"quantity": "adsorption energy", "definition": "The energy of the path's start less that of the reactants apart. It's negative where the gas binds, before it reacts. Only places near the reacting sites were searched.", "eV": {"r²SCAN+rVV10": -0.59, "HSE06-D3(BJ)": -0.96, "rev-vdW-DF2": -0.53, "RPBE": 0.86, "ωB97M-V on a cluster": -0.76}, "agreement": "The slab's 3 methods with dispersion agree on the sign, and span 0.43 eV, or 73% of r²SCAN+rVV10's value. RPBE, without dispersion, has the opposite sign to r²SCAN+rVV10.", "zero_point_term_to_add_eV": {"r²SCAN+rVV10": 0.03}}, {"quantity": "reaction energy", "definition": "The energy of the products apart less that of the reactants apart. It's negative where the step releases energy. The surface after was relaxed from this path's end, and may not be in its lowest form.", "eV": {"r²SCAN+rVV10": 1.18, "HSE06-D3(BJ)": 0.98, "rev-vdW-DF2": 1.22, "RPBE": 2.19, "ωB97M-V on a cluster": 1.04}, "agreement": "The slab's 3 methods with dispersion agree on the sign, and span 0.24 eV, or 20% of r²SCAN+rVV10's value. RPBE, without dispersion, has the same sign as r²SCAN+rVV10.", "zero_point_term_to_add_eV": {"r²SCAN+rVV10": -0.14}}, {"quantity": "reaction energy to the lowest product found", "definition": "The same equation's energy, to the lowest product of a separate search over sites and conformers, which a learned potential proposed and DFT relaxed. No path to that product was calculated. This case's series take this value. Its route or site, before it relaxed: at an NH₂ bonded to one Si, with that group's own hydrogen. In it N134 is bonded to H140, Si86 and Sn160; Sn160 is bonded to N134, I162, I164 and I163.", "eV": {"r²SCAN+rVV10": 0.52, "HSE06-D3(BJ)": 0.28, "rev-vdW-DF2": 0.53, "RPBE": 1.32}, "agreement": "The slab's 3 methods with dispersion agree on the sign, and span 0.25 eV, or 48% of r²SCAN+rVV10's value. RPBE, without dispersion, has the same sign as r²SCAN+rVV10."}, {"quantity": "reaction energy before anything leaves, with further reactions", "definition": "The energy of the path's end less that of the reactants apart. At the path's end the acid is a salt, with its proton on N104, 3.6 Å from the halide. It isn't that of the equation as written, since other bonds have changed too (in the path's end, N104–H137 formed).", "eV": {"r²SCAN+rVV10": -0.02, "HSE06-D3(BJ)": -0.42, "rev-vdW-DF2": 0.1, "RPBE": 1.88, "ωB97M-V on a cluster": -0.16}, "agreement": "The slab's 3 methods with dispersion disagree on the sign, and span 0.52 eV.", "zero_point_term_to_add_eV": {"r²SCAN+rVV10": 0.04}}, {"quantity": "desorption energy of what leaves, with further reactions", "definition": "The energy of the products apart less that of the path's end. It includes the surface's relaxation afterwards, and no barrier to it was searched for. At the path's end the acid is a salt, with its proton on N104, 3.6 Å from the halide. It isn't that of the equation as written, since other bonds have changed too (in the path's end, N104–H137 formed).", "eV": {"HSE06-D3(BJ)": 1.41, "rev-vdW-DF2": 1.12, "RPBE": 0.31}, "zero_point_term_to_add_eV": {"r²SCAN+rVV10": -0.17}}], "rate_constants": {"about": "log₁₀ of rates in s⁻¹ over one saddle at one site, by harmonic transition-state theory. Each takes its method's energies, and r²SCAN+rVV10's quantum vibrations of the atoms that the zero-point terms cover, with those under 50 cm⁻¹ raised to that. The spread is that of the methods with dispersion. It isn't the whole error, since tunnelling, other paths, anharmonic motion and the other atoms' entropy are left out. None is given where a barrier is too low for the theory, or from a molecule that the method binds by under 3kT. They haven't been checked against measurements, and aren't rates of growth or etching.", "tables": [{"of": "From the gas over saddle 2. It's for a free site and an ideal gas at 1 Torr, and holds while adsorbed molecules mostly desorb again. None is given where they would mostly fill the site. The products lie above this saddle, so the whole step can be far slower.", "rates": [{"celsius": 100, "log10_per_second": {"r²SCAN+rVV10": -1.0, "HSE06-D3(BJ)": 4.2, "rev-vdW-DF2": -2.2, "RPBE": -27.0, "ωB97M-V on a cluster": -0.4}, "spread_in_decades": 6.4}, {"celsius": 200, "log10_per_second": {"r²SCAN+rVV10": -1.0, "HSE06-D3(BJ)": 3.1, "rev-vdW-DF2": -1.9, "RPBE": -21.5, "ωB97M-V on a cluster": -0.5}, "spread_in_decades": 5.0}, {"celsius": 300, "log10_per_second": {"r²SCAN+rVV10": -0.9, "HSE06-D3(BJ)": 2.5, "rev-vdW-DF2": -1.7, "RPBE": -17.9, "ωB97M-V on a cluster": -0.5}, "spread_in_decades": 4.2}, {"celsius": 400, "log10_per_second": {"r²SCAN+rVV10": -0.9, "HSE06-D3(BJ)": 2.0, "rev-vdW-DF2": -1.6, "RPBE": -15.3, "ωB97M-V on a cluster": -0.5}, "spread_in_decades": 3.6}]}, {"of": "From the path's start over saddle 2. The molecule can desorb instead, so this doesn't rank gases by how readily they react. The products lie above this saddle, so the whole step can be far slower.", "rates": [{"celsius": 100, "log10_per_second": {"r²SCAN+rVV10": 5.5, "HSE06-D3(BJ)": 5.7, "rev-vdW-DF2": 5.1, "RPBE": null, "ωB97M-V on a cluster": 3.8}, "spread_in_decades": 1.9}, {"celsius": 200, "log10_per_second": {"r²SCAN+rVV10": 7.0, "HSE06-D3(BJ)": 7.2, "rev-vdW-DF2": 6.7, "RPBE": null, "ωB97M-V on a cluster": 5.7}, "spread_in_decades": 1.5}, {"celsius": 300, "log10_per_second": {"r²SCAN+rVV10": 8.0, "HSE06-D3(BJ)": 8.2, "rev-vdW-DF2": 7.8, "RPBE": null, "ωB97M-V on a cluster": 6.9}, "spread_in_decades": 1.3}, {"celsius": 400, "log10_per_second": {"r²SCAN+rVV10": 8.7, "HSE06-D3(BJ)": 8.8, "rev-vdW-DF2": 8.5, "RPBE": null, "ωB97M-V on a cluster": 7.8}, "spread_in_decades": 1.0}]}, {"of": "Backwards from intermediate 1 over saddle 1.", "rates": [{"celsius": 100, "log10_per_second": {"r²SCAN+rVV10": 9.9, "HSE06-D3(BJ)": 9.7, "rev-vdW-DF2": 10.0, "RPBE": null, "ωB97M-V on a cluster": 10.9}}, {"celsius": 200, "log10_per_second": {"r²SCAN+rVV10": 10.5, "HSE06-D3(BJ)": 10.3, "rev-vdW-DF2": 10.6, "RPBE": null, "ωB97M-V on a cluster": 11.2}, "spread_in_decades": 0.9}, {"celsius": 300, "log10_per_second": {"r²SCAN+rVV10": 10.9, "HSE06-D3(BJ)": 10.7, "rev-vdW-DF2": 10.9, "RPBE": null, "ωB97M-V on a cluster": 11.5}, "spread_in_decades": 0.8}, {"celsius": 400, "log10_per_second": {"r²SCAN+rVV10": 11.1, "HSE06-D3(BJ)": 11.0, "rev-vdW-DF2": 11.2, "RPBE": null, "ωB97M-V on a cluster": 11.7}, "spread_in_decades": 0.7}]}]}, "notes": ["HSE06-D3(BJ)'s exact exchange is on VASP's coarser grid (PRECFOCK = Fast). "], "states": {"about": "All of these are r²SCAN+rVV10's, unless a key names another method. An atom's number is its place in the cell, and a bonded neighbour is any atom within about 1.3 times the sum of the covalent radii, which at a saddle can be a mere contact. Energies count from the surface before the step, with any arriving gas far away. An imaginary wavenumber is from DFT's curvature along a direction that the optimiser's model gave, so its size is roughly a lower limit. Stiff vibrations are the harmonic ones above 1300 cm⁻¹, of the atoms around the reacting bonds alone. A slab's gap and edges are those of the whole thin slab at its k-points, surface states and underside included, so they aren't the material's own. Where a molecule has no bound empty level, its LUMO is a state of its box. The dipole is the whole cell's, and is positive where its positive end is on top. Bader's charges are from VASP's smooth valence density, in basins that critic2 found, and in tests lay up to 0.23 e from those of our DFT code (about 6% of Si's, and 10% of H's). ", "in_order": [{"state": "the surface before the step", "is": "a minimum", "lengths_Å": {"N134–H137": 1.01, "H137–N97": 3.25}, "stiff_vibrations_per_cm": [1460, 1526, 3390, 3430, 3448, 3502, 3602], "bonded_neighbours_Å": {"N97": "H130 1.02, Si70 1.71, Si86 1.71", "N134": "H140 1.01, H137 1.01, Si86 1.73", "H137": "N134 1.01"}, "bader_charges_e": {"N97": -2.02, "N134": -1.65, "H137": 0.41}, "gap_eV": {"r²SCAN+rVV10": 3.7, "HSE06-D3(BJ)": 4.14}, "band_edges_from_the_vacuum_eV": {"r²SCAN+rVV10": {"highest_filled": -4.24, "lowest_empty": -0.54}, "HSE06-D3(BJ)": {"highest_filled": -4.87, "lowest_empty": -0.73}}, "dipole_e_Å": 0.75}, {"state": "the arriving gas", "is": "a molecule of SnI₄", "lengths_Å": {"Sn160–I161": 2.68}, "bonded_neighbours_Å": {"Sn160": "I163 2.68, I162 2.68, I164 2.68, I161 2.68", "I161": "Sn160 2.68"}, "bader_charges_e": {"Sn160": 1.27, "I161": -0.32}, "homo_lumo_gap_eV": {"r²SCAN+rVV10": 2.82, "HSE06-D3(BJ)": 3.49}}, {"state": "the path's start", "is": "a minimum", "energy_eV": -0.59, "lengths_Å": {"Sn160–N134": 2.23, "N134–H137": 1.04, "Sn160–I161": 2.85, "H137–I161": 3.61, "H137–N97": 3.12}, "stiff_vibrations_per_cm": [1459, 1570, 3064, 3315, 3363, 3451, 3479], "bonded_neighbours_Å": {"N97": "H130 1.02, Si86 1.69, Si70 1.73", "N134": "H140 1.03, H137 1.04, Si86 1.83, Sn160 2.23", "H137": "N134 1.04", "Sn160": "N134 2.23, I164 2.76, I162 2.77, I163 2.79, I161 2.85", "I161": "Sn160 2.85"}, "bader_charges_e": {"N97": -2.0, "N134": -1.63, "H137": 0.51, "Sn160": 1.47, "I161": -0.47, "sum over the atoms from the gas": -0.17}, "gap_eV": {"r²SCAN+rVV10": 1.07, "HSE06-D3(BJ)": 1.88}, "dipole_e_Å": -0.4}, {"state": "saddle 1", "is": "a saddle", "energy_eV": -0.06, "lengths_Å": {"Sn160–N134": 2.17, "N134–H137": 1.04, "Sn160–I161": 4.11, "H137–I161": 3.59, "H137–N97": 2.92}, "angles_deg": {"H137–N134–Sn160": 107, "I161–Sn160–N134": 55}, "stiff_vibrations_per_cm": [1460, 1536, 2815, 3232, 3312, 3400, 3463], "bonded_neighbours_Å": {"N97": "H130 1.02, Si86 1.69, Si70 1.71", "N134": "H137 1.04, H140 1.06, Si86 1.83, Sn160 2.17", "H137": "N134 1.04", "Sn160": "N134 2.17, I164 2.67, I162 2.70, I163 2.72", "I161": "none"}, "bader_charges_e": {"N97": -2.02, "N134": -1.6, "H137": 0.51, "Sn160": 1.47, "I161": -0.71}, "gap_eV": {"r²SCAN+rVV10": 0.83, "HSE06-D3(BJ)": 1.63}, "dipole_e_Å": -0.27}, {"state": "intermediate 1", "is": "a minimum", "energy_eV": -0.28, "lengths_Å": {"Sn160–N134": 2.2, "N134–H137": 1.04, "Sn160–I161": 4.7, "H137–I161": 3.57, "H137–N97": 2.97}, "stiff_vibrations_per_cm": [1492, 1549, 2937, 3134, 3272, 3275, 3278], "bonded_neighbours_Å": {"N97": "H130 1.03, Si70 1.70, Si86 1.70", "N134": "H137 1.04, H140 1.05, Si86 1.81, Sn160 2.20", "H137": "N134 1.04", "Sn160": "N134 2.20, N144 2.41, I164 2.70, I163 2.79, I162 2.80", "I161": "none"}, "bader_charges_e": {"N97": -2.03, "N134": -1.63, "H137": 0.5, "Sn160": 1.59, "I161": -0.71}, "gap_eV": {"r²SCAN+rVV10": 1.07, "HSE06-D3(BJ)": 1.68}, "dipole_e_Å": -0.73, "other_bonds_since_the_reactants": "N144–Sn160 formed"}, {"state": "saddle 2", "is": "a saddle", "energy_eV": 0.05, "lengths_Å": {"Sn160–N134": 2.14, "N134–H137": 1.36, "Sn160–I161": 4.66, "H137–I161": 3.56, "H137–N97": 3.29}, "angles_deg": {"H137–N134–Sn160": 127, "I161–Sn160–N134": 44}, "imaginary_wavenumber_per_cm": 958, "stiff_vibrations_per_cm": [1473, 1492, 1549, 3074, 3267, 3273, 3275], "bonded_neighbours_Å": {"N97": "H130 1.03, Si70 1.70, Si86 1.71", "N134": "H140 1.04, Si86 1.76, Sn160 2.14", "H137": "N104 1.26", "Sn160": "N134 2.14, N144 2.41, I164 2.71, I162 2.82, I163 2.83", "I161": "none"}, "bader_charges_e": {"N97": -2.04, "N134": -1.67, "H137": 0.5, "Sn160": 1.62, "I161": -0.71}, "gap_eV": {"r²SCAN+rVV10": 1.25, "HSE06-D3(BJ)": 1.87}, "dipole_e_Å": -0.98, "other_bonds_since_the_reactants": "N104–H137 and N144–Sn160 formed"}, {"state": "the path's end", "is": "a minimum", "energy_eV": -0.02, "lengths_Å": {"Sn160–N134": 2.09, "N134–H137": 1.7, "Sn160–I161": 4.63, "H137–I161": 3.6, "H137–N97": 3.45}, "stiff_vibrations_per_cm": [1367, 1494, 2455, 3141, 3277, 3282, 3314], "bonded_neighbours_Å": {"N97": "H130 1.02, Si70 1.69, Si86 1.70", "N134": "H140 1.04, Si86 1.73, Sn160 2.09", "H137": "N104 1.08", "Sn160": "N134 2.09, N144 2.47, I164 2.71, I163 2.82, I162 2.82", "I161": "none"}, "bader_charges_e": {"N97": -2.04, "N134": -1.72, "H137": 0.53, "Sn160": 1.62, "I161": -0.71}, "gap_eV": {"r²SCAN+rVV10": 1.42, "HSE06-D3(BJ)": 2.04}, "dipole_e_Å": -1.06, "other_bonds_since_the_reactants": "N104–H137 and N144–Sn160 formed"}, {"state": "the surface after the step", "is": "a minimum", "lengths_Å": {"Sn160–N134": 2.05}, "stiff_vibrations_per_cm": [1491, 3280, 3289, 3302, 3471], "bonded_neighbours_Å": {"N97": "H130 1.02, Si70 1.69, Si86 1.71", "N134": "H140 1.02, Si86 1.73, Sn160 2.05", "Sn160": "N134 2.05, N144 2.42, I164 2.74, I163 2.82, I162 2.88"}, "bader_charges_e": {"N97": -2.04, "N134": -1.65, "Sn160": 1.65}, "gap_eV": {"r²SCAN+rVV10": 1.56, "HSE06-D3(BJ)": 2.38}, "band_edges_from_the_vacuum_eV": {"r²SCAN+rVV10": {"highest_filled": -5.63, "lowest_empty": -4.06}, "HSE06-D3(BJ)": {"highest_filled": -6.22, "lowest_empty": -3.84}}, "dipole_e_Å": -0.4, "other_bonds_since_the_reactants": "N144–Sn160 formed"}, {"state": "the leaving gas", "is": "a molecule of HI", "lengths_Å": {"H137–I161": 1.61}, "stiff_vibrations_per_cm": [2342], "bonded_neighbours_Å": {"H137": "I161 1.61", "I161": "H137 1.61"}, "bader_charges_e": {"H137": -0.04, "I161": 0.04}, "homo_lumo_gap_eV": {"r²SCAN+rVV10": 5.61, "HSE06-D3(BJ)": 6.2}}]}, "structures": {"about": "Positions in Å of the reacting groups and the atoms that hold them, with the vacuum along +z. The slab is periodic in its plane, so two bonded atoms may be printed a cell apart. The minima and saddles are r²SCAN+rVV10's.", "the path's start": "Si70 -1.17 10.00 11.57; Si86 1.53 9.86 12.99; N97 -0.16 10.01 12.97; N104 2.18 6.54 12.97; H130 -0.51 10.69 13.65; N134 2.04 8.90 14.46; H137 1.79 7.91 14.23; H140 3.07 8.88 14.39; N144 -2.31 8.73 14.41; Sn160 1.85 9.06 16.68; I161 4.35 7.69 16.76; I162 3.11 11.28 17.73; I163 -0.59 10.39 16.96; I164 0.66 6.78 17.68", "saddle 1": "Si70 -1.20 10.02 11.52; Si86 1.46 9.88 12.97; N97 -0.21 10.13 12.91; N104 2.16 6.56 12.97; H130 -0.49 10.93 13.50; N134 1.55 8.90 14.51; H137 1.21 7.96 14.26; H140 2.51 8.70 14.91; N144 -2.08 8.57 14.46; Sn160 0.50 9.48 16.32; I161 4.21 7.70 16.20; I162 2.30 11.15 17.46; I163 -1.72 10.96 16.79; I164 0.17 7.20 17.66", "saddle 2": "Si70 -1.20 10.04 11.52; Si86 1.43 9.83 13.00; N97 -0.25 10.15 12.92; N104 2.13 6.62 13.03; H130 -0.51 10.98 13.47; N134 1.41 8.71 14.36; H137 1.57 7.53 13.69; H140 2.27 8.64 14.94; N144 -2.06 8.57 14.49; Sn160 -0.12 9.20 15.76; I161 4.26 7.63 16.02; I162 1.76 10.74 17.19; I163 -2.11 11.01 16.64; I164 -0.49 7.06 17.39", "the path's end": "Si70 -1.20 10.04 11.51; Si86 1.41 9.83 13.03; N97 -0.25 10.17 12.90; N104 2.15 6.59 13.03; H130 -0.54 10.97 13.48; N134 1.39 8.80 14.42; H137 1.61 7.34 13.58; H140 2.25 8.67 14.97; N144 -2.05 8.57 14.50; Sn160 -0.08 9.25 15.83; I161 4.25 7.63 16.00; I162 1.76 10.79 17.31; I163 -2.10 11.04 16.63; I164 -0.49 7.09 17.42"}, "notes_on_the_results": {"doubts": ["By the path's end, N104–H137 formed too. The equation doesn't show that, and the energies include it.", "This path's product lies 0.7 eV above the lowest that was found in r²SCAN+rVV10, so the rise to it is this path's alone, and the step's may be far lower."]}, "run_times": ["search for the step's paths with the learned potential PET-MAD and D3(BJ) (164 atoms): 13,424 s on 16 vCPUs (AMD EPYC).", "first guesses at the step's saddles with the learned potential PET-MAD and D3(BJ) (164 atoms): 878 s on 16 vCPUs (AMD EPYC).", "searches for saddles and their ends with a learned potential, and not DFT, 3 runs (164 atoms): 18 to 401 s each on one shared H100.", "relaxations with a learned potential, and not DFT, 2 runs (162 to 164 atoms): 15 to 32 s each on one shared H100.", "checks of the proposed structures with the learned potential PET-MAD and D3(BJ), 2 runs (164 atoms): 32 to 309 s each on 8 vCPUs (Intel Xeon).", "search for the lowest product with the learned potential PET-MAD and D3(BJ) (164 atoms): 497 s on 16 vCPUs (Intel Xeon).", "single points of a molecule or a capped cluster in HSE06-D3(BJ), ωB97M-V, r²SCAN+rVV10, in a triple-zeta basis, in PySCF (29 atoms): 217 s on 16 vCPUs (AMD EPYC).", "single points of a molecule or a capped cluster in HSE06-D3(BJ), ωB97M-V, r²SCAN+rVV10, in a triple-zeta basis, in PySCF, 2 runs (2 to 5 atoms): 8 to 90 s each on 8 vCPUs (AMD EPYC, Intel Xeon).", "single points of a molecule or a capped cluster in HSE06-D3(BJ), ωB97M-V, r²SCAN+rVV10, in a triple-zeta basis, in PySCF, 6 runs (32 to 34 atoms): 503 to 819 s each on 32 vCPUs (AMD EPYC, Intel Xeon)."]}